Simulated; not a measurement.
{"formula": "Cs2RbMn2F7", "space_group": "I4/mmm", "property": "lattice thermal conductivity", "of": {"temperature_K": 600}, "method": {"name": "the phonons' Boltzmann equation with three-phonon, four-phonon and isotope scattering but none by spins, and wave-like tunnelling between branches, on forces from r²SCAN+U", "program": "The DFT code, phono3py 4.13 and FourPhonon 1.3, with our own scripts for the force constants", "known_error": "In our tests near 300 K, some in PBEsol, crystals that were too anharmonic for this method or had imaginary modes came out at 0.3 to 4 times the measured value."}, "notes": ["The crystal is taken as perfectly ordered, and any mixing of its elements on one kind of site, as in a solid solution, would usually lower the conductivity, and greatly if their masses differ widely.", "An element's sites are numbered in the order in which the structure lists them.", "Wavevectors q are in the reciprocal axes of the conventional cell.", "The remaining notes are on the crystal's structure and ground state.", "In our tests on five chlorides and bromides, the gap in r²SCAN with a U was up to 1.5 eV too narrow. We have tested no fluoride, whose gap may be several eV too narrow.", "r²SCAN+U can choose the wrong magnetic order, or give one to a crystal that really has none."], "caution": "Some of these results are doubtful; see the notes after them.", "structure": {"cell": {"a": 4.298, "c": 23.181}, "sites": [["Cs", "4e", 0, 0, 0.1849], ["Rb", "2a", 0, 0, 0], ["Mn", "4e", 0, 0, 0.4089], ["F", "2b", 0, 0, 0.5], ["F", "4e", 0, 0, 0.3181], ["F", "8g", 0, 0.5, 0.0899]], "relaxed_in": "r²SCAN+U (U = 1.7 eV on Mn)", "starting_structure": "a calculated one from the Alexandria database"}, "values": {"conductivity_W_per_m_K": null}, "ground_state": {"method": "r²SCAN+U", "program": "dft", "energy_above_hull_meV_per_atom": 1, "magnetic_order": "antiferromagnetic"}, "notes_on_the_results": {"notes": ["The conductivity isn't settled, since in displacements as large as thermal motion's at 600 K the cubic forces are 36.2% of the harmonic ones, and we trust force constants of the lattice at rest only up to 30%. The fitted force constants give no imaginary phonon.", "Its phonons' widths are on average 13.6% of their frequencies, where we trust this perturbation theory only up to 8%. Without four-phonon scattering, whose calculated rates are unsure once they are so high, the mean width would be 8.8%. The solution itself came to 0.92 W/(m K), as a mean over directions. That and the figures below may be far off, and count as no values. In our tests, crystals that were too anharmonic mostly came out at 0.4 to 0.9 times their measured conductivities, but CuI at 4 times. The force constants were fitted to the forces in 40 randomly displaced supercells, with Born charges found by perturbation theory with PBEsol+U, on the crystal as relaxed in that, with a U of 3.9 eV on Mn.", "By direction, the solution came to 1.05 W/(m K) in the plane of a and b, and 0.67 along c.", "The forces are those of the antiferromagnetic state that was calculated, at 0 K. Its spins then have less symmetry than the crystal, so the fit averages the force constants over their domains, and misses the harmonic forces by 0.6%. Heat that the spins carry is left out, and so is their scattering of phonons. That scattering would lower the lattice's part, above all where the spins are disordered. In our test at 300 K, MnF₂, MnO and MnTe, and NiO and Fe₂O₃ with a U, came out at 0.7 to 1.4 times their measured conductivities, but Cr₂O₃ at 3.4 times.", "The heat capacity is 2.27 MJ/(m³ K). In displacements as large as classical thermal motion's, the cubic forces are 36% of the harmonic ones. The strongest bonds set that figure, which says little of a loosely held atom. Over all the modes, most of which carry little heat, the phonons' widths are on average 13.6% of their frequencies, and would be 8.8% without four-phonon scattering. Four-phonon collisions make 19% of the scattering of those that carry the heat.", "Half of the heat is carried by phonons below 41 cm⁻¹, and nine tenths below 231, in a spectrum that reaches 462. Half is carried by free paths of over 5.2 nm, in modes that hold 0.87% of the heat capacity. Half is carried by phonons that are faster than 2.0 km/s, and half by those that live longer than 2.6 ps. These medians follow whichever modes still carry the heat, so more scattering can raise them.", "By frequency, in steps of 50 cm⁻¹ from zero, the shares of the heat are 59, 14, 7, 6, 5, 3 and 4%, with 1% above 350. By branch, counted from the lowest at each wavevector, the first 6 carry 26, 19, 18, 3, 4 and 1%, and the other 30 together 28%.", "These are the 8 modes with the largest shares of the heat on this mesh of 726 wavevectors, each with its number of equivalent wavevectors, its frequency, speed and lifetime, and their joint share: branch 3 at q = (1/11, 0, 1/3), ×8, 32 cm⁻¹, 3.6 km/s, 6.5 ps, 5.1%; branch 3 at q = (1/11, 0, 0), ×4, 30 cm⁻¹, 3.9 km/s, 6.6 ps, 3.9%; branch 1 at q = (1/11, 0, 0), ×4, 13 cm⁻¹, 2.0 km/s, 24 ps, 3.8%; branch 2 at q = (1/11, 0, 1/3), ×8, 19 cm⁻¹, 2.2 km/s, 10.0 ps, 3.0%; branch 1 at q = (1/11, 0, 1/3), ×8, 18 cm⁻¹, 2.2 km/s, 9.6 ps, 2.9%; branch 2 at q = (0, 0, 1/3), ×2, 8 cm⁻¹, 1.6 km/s, 80 ps, 2.2%; branch 1 at q = (0, 0, 1/3), ×2, 8 cm⁻¹, 1.6 km/s, 80 ps, 2.2%; branch 3 at q = (0, 0, 1/3), ×2, 18 cm⁻¹, 3.8 km/s, 14 ps, 2.1%. The modes nearest Γ also stand for the longer waves that the mesh misses, so their shares, and those of the lowest frequencies, depend on the mesh. The four-phonon rates are sampled at random, so the lifetime and share of a mode that is scattered mostly that way can be far off.", "It would be 17% higher without four-phonon scattering, the same with one isotope of each element, and the same by relaxation times, which treat every collision as resisting the flow. Tunnelling between modes gives 37% of it, or 0.34 W/(m K), which is left out of the shares of the heat above. Our own correction for the longest sound waves, which phono3py's mesh samples poorly, gives 8% of the conductivity. In grains of 100 nm, whose walls scatter every phonon, it is 0.85 W/(m K), or 92% as much. That includes 0.34 W/(m K) of tunnelling, which was calculated again with the walls' scattering added to the modes' widths. Of the heat in those grains, tunnelling aside, half is carried below 46 cm⁻¹ and nine tenths below 242, and the lowest three branches carry 58%. With tunnelling, the conductivity within such a grain is 0.98 W/(m K) along a, 0.98 along b and 0.59 along c. Tunnelling isn't calculated again for the mean values without four-phonon scattering and with one isotope of each element, but is held at 0.34 W/(m K).", "By the fitted force constants, the lowest optical mode at Γ is 43 cm⁻¹, moving the atoms mostly perpendicular to c, with 73% of its kinetic energy on Cs, 16% on F and 11% on Mn; and the lowest mode of the waves that double the cell, at the zone-boundary point q = (0, 0, 1), is 18 cm⁻¹, moving the atoms mostly perpendicular to c, with 38% of its kinetic energy on Cs, 24% on F (14% on F3), 20% on Mn and 18% on Rb. Under 40 cm⁻¹ the fit can be off by tens of cm⁻¹, and can hide a weak instability. A mode can be low because its atoms are heavy, so these shares needn't show which atom is held most loosely.", "At 600 K its phonons are strongly damped. Heat then also shifts their frequencies, which is left out, and can change the value by a third or more.", "A separate calculation of its harmonic spectrum, by frozen waves, found no imaginary mode at its own wavevectors."]}, "run_times": {"this_property": ["Drawing of randomly displaced supercells: 2 s on 4 vCPUs (AMD EPYC).", "r²SCAN+U single point, 44 runs (spin-polarised): from 14 s (72 atoms, 2 k-points) to 2.4 min (120 atoms, 6 k-points) on 16 vCPUs, summing to 28 min.", "PBEsol+U single point (24 atoms, 20 k-points, spin-polarised): 46 s on 4 vCPUs (Intel Xeon).", "PBEsol+U single point (24 atoms, 100 k-points, spin-polarised): 20 s on 16 vCPUs (Intel Xeon).", "PBEsol+U relaxation (24 atoms, 20 k-points, spin-polarised, 5 steps): 8 s on 16 vCPUs (Intel Xeon).", "PBEsol+U single point with band energies, 2 runs (24 atoms, 100 k-points, spin-polarised): 20 s (bands at 75 k-points) and 21 s (bands at 28 k-points) on 16 vCPUs.", "PBEsol+U DFPT permittivity and Born charges with their ground state (24 atoms, 20 k-points, further k-points of its own for the field's response, spin-polarised): 33 s on 16 vCPUs (Intel Xeon).", "phono3py and FourPhonon, phonon Boltzmann transport with three-phonon scattering and randomly sampled four-phonon processes, after a fit of force constants to given forces (12 atoms, 726 three-phonon q-points): 4.7 min on 16 vCPUs (AMD EPYC).", "Together these used 9.2 vCPU-hours."]}}